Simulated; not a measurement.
{"material": "Pd(111) on YF₃(010) (β-YF₃ structure)", "family": "metal films on oxides and halides", "design": {"metal": "Pd(111)", "substrate": "YF3(010)"}, "interface": "Pd(111) on YF₃(010) (β-YF₃ structure)", "metal_structure": "fcc", "model": "A clean film on a clean face, at 0 K. It is strained to a common cell with at least six of its atoms to a layer, and never to a smaller one or a multiple of that, even where the two lattices match, so it usually meets the face at many different sites. The work of adhesion is the work to part them, or twice the metal's surface energy if that is less. The contact angle follows from it by the Young–Dupré equation.", "method": "r²SCAN+rVV10 with PAW at 450 eV, in the DFT code. The learned potential PET-MAD searched for the face's reconstruction and the film's placing, and DFT relaxed the lowest that it found, with the ceramic's lower half held and the film's outer layers rigid. There is no dipole correction. Each material's crystal and surface energy, and an insulator's band edges, were calculated once beforehand, and aren't among this design's timed runs.", "check_against_measurements": {"summary": "The work of adhesion was compared with published wetting, mostly read at second hand (Harding 1970, Ogino 1973, Li 1992, Gladkikh 2015, and others). Nearly all is of liquid drops, whose works were divided by 0.78, the median ratio of the liquids' measured tensions to the calculated surface energies. On 46 pairs, changes were 0.73 J/m² off, against 0.84 for predicting none, but changes of substrate alone were no better than predicting none, and Fe, Co and Ni on silica came out about 1 J/m² too low. So the least change is supported only for a change of metal. A single contact angle, fitted to all pairs, does better, at 0.60. Pairs that reacted in the laboratory were left out, though some are allowed here, such as Ti on MgO. The angle was not scored, and the height and the barrier are unchecked. Three pairs that were found later, on Y₂O₃ and BaTiO₃, were missed by 0.4 to 0.6 J/m², and leave those figures nearly as they are. Only 16 of the listed crystals were compared, so the rest are unchecked, as are films of Sb, Bi and compounds.", "properties": {"work of adhesion": {"bar": "missed, with an error in a change of 0.73 J/m² where at most 0.45 was allowed, and 73% of signs right where 80% were needed", "least_change_taken_as_resolved": "0.8 J/m²"}}, "failed": {"a work of adhesion's change between two substrates": "an error in a change of 0.68 J/m², against a bar of 0.45 and 0.60 for predicting no change"}}, "known_limit": "The work to part is the strained film's, while the metal's surface energy is the unstrained one. The contact angle, the cap on the work of adhesion and any interface energy therefore mix the two, and may be biased where the strain changes the film's area by over 5%, as it does in this cell. The size of that bias wasn't calculated.", "work_of_adhesion_J_per_m2": 0.5, "work_to_part_J_per_m2": 0.5, "work_to_part_before_sides_relax_J_per_m2": 0.51, "work_to_part_by_PET_MAD_J_per_m2": 0.3, "given_back_as_sides_relax_J_per_m2": {"film": 0.0, "ceramic": 0.01}, "contact_angle_degrees": 137, "metal_surface_energy_J_per_m2": 1.89, "ceramic_surface_energy_mean_of_both_faces_J_per_m2": 0.81, "first_layer_above_highest_ceramic_atom_angstrom": 2.38, "first_layer_to_nearest_ceramic_atom": {"Pd–F": {"least_angstrom": 2.43, "mean_angstrom": 2.86, "film_atoms": 16, "film_atoms_near_the_least": 7, "near_means_within_angstrom": 0.35}, "Pd–Y": {"least_angstrom": 3.65, "mean_angstrom": 3.91, "film_atoms": 16, "film_atoms_near_the_least": 11, "near_means_within_angstrom": 0.35}}, "in_the_top_angstrom_of_a_cell_of_the_bare_face": "2 F", "area_angstrom2": 110.7, "film_principal_strains": [0.0588, -0.0039], "angle_as_laid_between_film_shortest_in_plane_bond_and_face_shortest_repeat_degrees": 16.3, "k_mesh": [3, 2, 1], "electron_barrier_with_HSE06_edges_eV": 4.35, "ceramic_HSE06_gap_on_its_mesh_eV": 10.32, "barrier_range_over_the_middle_atoms_eV": 0.05, "barrier_definition": "The bulk's HSE06 conduction edge, lined up on the electrostatic potential at the slab's middle atoms, less the slab's r²SCAN+rVV10 Fermi level. The range is the span of those atoms' line-ups. That span is between single sites of a thin, relaxed slab, and isn't the mean's error. In 173 test designs the innermost atoms alone moved the mean by at most about 0.25 eV.", "bulk_HSE06_and_r2SCAN_edges_seconds_on_16_CPUs": 31, "crystals": ["YF₃ is indexed in Pnma, with a = 6.364 Å, b = 6.838 Å, c = 4.347 Å, as DFT relaxed it. It started from the Crystallography Open Database's entry 4124705, which PET-MAD relaxed first."], "structure_relaxed_by_PET_MAD": {"cell_angstrom": [[4.347, 6.364, 0.0], [-13.041, 6.364, 0.0], [0.0, 0.0, 32.833]], "elements": ["F", "F", "F", "F", "F", "F", "F", "F", "Y", "Y", "Y", "Y", "Y", "Y", "Y", "Y", "F", "F", "F", "F", "F", "F", "F", "F", "F", "F", "F", "F", "F", "F", "F", "F", "F", "F", "F", "F", "F", "F", "F", "F", "Y", "Y", "Y", "Y", "Y", "Y", "Y", "Y", "F", "F", "F", "F", "F", "F", "F", "F", "F", "F", "F", "F", "F", "F", "F", "F", "F", "F", "F", "F", "F", "F", "F", "F", "Y", "Y", "Y", "Y", "Y", "Y", "Y", "Y", "F", "F", "F", "F", "F", "F", "F", "F", "F", "F", "F", "F", "F", "F", "F", "F", "F", "F", "F", "F", "F", "F", "F", "F", "Y", "Y", "Y", "Y", "Y", "Y", "Y", "Y", "F", "F", "F", "F", "F", "F", "F", "F", "F", "F", "F", "F", "F", "F", "F", "F", "Pd", "Pd", "Pd", "Pd", "Pd", "Pd", "Pd", "Pd", "Pd", "Pd", "Pd", "Pd", "Pd", "Pd", "Pd", "Pd", "Pd", "Pd", "Pd", "Pd", "Pd", "Pd", "Pd", "Pd", "Pd", "Pd", "Pd", "Pd", "Pd", "Pd", "Pd", "Pd", "Pd", "Pd", "Pd", "Pd", "Pd", "Pd", "Pd", "Pd", "Pd", "Pd", "Pd", "Pd", "Pd", "Pd", "Pd", "Pd", "Pd", "Pd", "Pd", "Pd", "Pd", "Pd", "Pd", "Pd", "Pd", "Pd", "Pd", "Pd", "Pd", "Pd", "Pd", "Pd"], "positions_angstrom": [[-4.954, 7.376, 5.5], [-0.607, 7.376, 5.5], [-9.301, 7.376, 5.5], [-0.607, 1.011, 5.5], [-5.917, 10.558, 5.5], [-5.917, 4.194, 5.5], [2.777, 4.194, 5.5], [-1.57, 4.194, 5.5], [-9.043, 5.563, 6.757], [-4.697, 5.563, 6.757], [-9.043, 11.927, 6.757], [-0.35, 5.563, 6.757], [-6.174, 8.745, 6.757], [-1.827, 8.745, 6.757], [-10.521, 8.745, 6.757], [-1.827, 2.38, 6.757], [-8.242, 9.683, 6.714], [-3.895, 9.683, 6.714], [0.452, 3.318, 6.714], [-3.895, 3.318, 6.714], [-6.976, 6.5, 6.714], [-2.629, 6.5, 6.714], [-11.323, 6.5, 6.714], [1.718, 6.5, 6.714], [-5.964, 10.6, 8.074], [-5.964, 4.236, 8.074], [2.73, 4.236, 8.074], [-1.617, 4.236, 8.074], [-4.906, 7.418, 8.074], [-0.559, 7.418, 8.074], [-9.253, 7.418, 8.074], [-0.559, 1.054, 8.074], [-7.05, 8.503, 8.891], [-2.703, 8.503, 8.891], [-11.397, 8.503, 8.891], [-2.703, 2.139, 8.891], [-8.167, 11.685, 8.892], [-8.167, 5.321, 8.892], [0.527, 5.321, 8.892], [-3.82, 5.321, 8.892], [-8.412, 7.196, 10.19], [-4.065, 7.196, 10.19], [0.281, 0.831, 10.19], [0.281, 7.196, 10.19], [-6.803, 10.378, 10.19], [-6.803, 4.013, 10.19], [1.89, 4.013, 10.19], [-2.456, 4.013, 10.19], [-4.725, 9.407, 10.198], [-4.725, 3.042, 10.198], [-9.072, 9.407, 10.198], [-0.378, 3.042, 10.198], [-10.491, 6.225, 10.198], [-6.144, 6.225, 10.198], [2.55, 6.225, 10.198], [-1.797, 6.225, 10.198], [-8.18, 11.672, 11.468], [-8.18, 5.308, 11.468], [0.514, 5.308, 11.468], [-3.833, 5.308, 11.468], [-7.034, 8.49, 11.468], [-2.687, 8.49, 11.468], [-11.381, 8.49, 11.468], [-2.687, 2.126, 11.468], [-4.851, 7.409, 12.375], [-0.504, 7.41, 12.377], [-9.199, 7.41, 12.374], [-0.505, 1.046, 12.376], [-6.015, 10.59, 12.374], [-6.014, 4.226, 12.376], [2.678, 4.228, 12.376], [-1.667, 4.227, 12.378], [-8.962, 5.508, 13.623], [-4.612, 5.508, 13.626], [-8.961, 11.874, 13.627], [-0.264, 5.51, 13.626], [-6.256, 8.688, 13.623], [-1.909, 8.692, 13.626], [-10.603, 8.693, 13.626], [-1.906, 2.328, 13.627], [-8.322, 9.664, 13.65], [-3.974, 9.663, 13.646], [0.373, 3.301, 13.648], [-3.971, 3.3, 13.65], [-6.892, 6.478, 13.646], [-2.543, 6.48, 13.649], [-11.239, 6.481, 13.649], [1.802, 6.483, 13.653], [-5.99, 10.564, 14.952], [-5.986, 4.202, 14.961], [2.7, 4.208, 14.958], [-1.633, 4.205, 14.963], [-4.881, 7.383, 14.957], [-0.53, 7.388, 14.959], [-9.225, 7.388, 14.952], [-0.528, 1.025, 14.961], [-7.07, 8.468, 15.791], [-2.729, 8.476, 15.79], [-11.417, 8.482, 15.795], [-2.719, 2.118, 15.797], [-8.145, 11.656, 15.792], [-8.146, 5.292, 15.792], [0.549, 5.3, 15.804], [-3.79, 5.295, 15.792], [-8.397, 7.164, 17.078], [-4.043, 7.159, 17.087], [0.32, 0.791, 17.088], [0.306, 7.172, 17.085], [-6.833, 10.336, 17.078], [-6.837, 3.977, 17.09], [1.865, 3.985, 17.094], [-2.473, 3.988, 17.089], [-4.785, 9.388, 17.17], [-4.778, 3.026, 17.174], [-9.124, 9.401, 17.155], [-0.408, 3.04, 17.192], [-10.444, 6.209, 17.144], [-6.099, 6.206, 17.177], [2.619, 6.206, 17.17], [-1.746, 6.211, 17.18], [-8.098, 11.67, 18.367], [-8.158, 5.326, 18.358], [0.584, 5.351, 18.376], [-3.798, 5.301, 18.355], [-7.115, 8.501, 18.368], [-2.752, 8.501, 18.352], [-11.405, 8.479, 18.362], [-2.72, 2.141, 18.354], [-2.697, 10.049, 20.729], [0.815, 13.635, 20.732], [-0.004, 10.845, 20.693], [-4.622, 12.03, 20.684], [-5.432, 9.273, 20.711], [-1.887, 12.847, 20.718], [-7.375, 11.241, 20.699], [-3.826, 14.815, 20.704], [-9.255, 13.24, 20.718], [-5.73, 16.814, 20.718], [-6.541, 14.024, 20.684], [-11.138, 15.232, 20.7], [-11.96, 12.434, 20.713], [-8.437, 16.015, 20.718], [-13.867, 14.408, 20.705], [-10.338, 18.004, 20.708], [-1.641, 11.242, 22.912], [-2.455, 8.456, 22.928], [1.074, 12.036, 22.917], [-3.543, 13.226, 22.915], [-4.36, 10.442, 22.915], [-0.829, 14.029, 22.922], [-6.252, 12.437, 22.879], [-7.076, 9.661, 22.909], [-8.167, 14.418, 22.92], [-8.985, 11.638, 22.925], [-5.44, 15.207, 22.904], [-10.074, 16.399, 22.906], [-10.894, 13.617, 22.907], [-7.349, 17.198, 22.925], [-12.789, 15.621, 22.902], [-13.6, 12.828, 22.919], [-0.54, 12.423, 25.086], [-1.355, 9.638, 25.086], [-2.17, 6.854, 25.086], [-2.442, 14.411, 25.086], [-3.257, 11.627, 25.086], [-4.072, 8.843, 25.086], [-5.159, 13.616, 25.086], [-5.974, 10.832, 25.086], [-7.061, 15.605, 25.086], [-7.876, 12.82, 25.086], [-8.691, 10.036, 25.086], [-8.962, 17.594, 25.086], [-9.777, 14.809, 25.086], [-10.592, 12.025, 25.086], [-11.679, 16.798, 25.086], [-12.494, 14.014, 25.086], [-2.895, 10.036, 27.333], [0.637, 13.616, 27.333], [-0.178, 10.831, 27.333], [-4.797, 12.025, 27.333], [-5.612, 9.24, 27.333], [-2.08, 12.82, 27.333], [-7.513, 11.229, 27.333], [-3.982, 14.809, 27.333], [-9.415, 13.218, 27.333], [-5.883, 16.798, 27.333], [-6.698, 14.014, 27.333], [-11.317, 15.207, 27.333], [-12.132, 12.422, 27.333], [-8.6, 16.003, 27.333], [-14.034, 14.411, 27.333], [-10.502, 17.991, 27.333]]}, "structure_relaxed_by_DFT": {"cell_angstrom": [[4.347, 6.364, 0.0], [-13.041, 6.364, 0.0], [0.0, 0.0, 32.833]], "elements": ["F", "F", "F", "F", "F", "F", "F", "F", "Y", "Y", "Y", "Y", "Y", "Y", "Y", "Y", "F", "F", "F", "F", "F", "F", "F", "F", "F", "F", "F", "F", "F", "F", "F", "F", "F", "F", "F", "F", "F", "F", "F", "F", "Y", "Y", "Y", "Y", "Y", "Y", "Y", "Y", "F", "F", "F", "F", "F", "F", "F", "F", "F", "F", "F", "F", "F", "F", "F", "F", "F", "F", "F", "F", "F", "F", "F", "F", "Y", "Y", "Y", "Y", "Y", "Y", "Y", "Y", "F", "F", "F", "F", "F", "F", "F", "F", "F", "F", "F", "F", "F", "F", "F", "F", "F", "F", "F", "F", "F", "F", "F", "F", "Y", "Y", "Y", "Y", "Y", "Y", "Y", "Y", "F", "F", "F", "F", "F", "F", "F", "F", "F", "F", "F", "F", "F", "F", "F", "F", "Pd", "Pd", "Pd", "Pd", "Pd", "Pd", "Pd", "Pd", "Pd", "Pd", "Pd", "Pd", "Pd", "Pd", "Pd", "Pd", "Pd", "Pd", "Pd", "Pd", "Pd", "Pd", "Pd", "Pd", "Pd", "Pd", "Pd", "Pd", "Pd", "Pd", "Pd", "Pd", "Pd", "Pd", "Pd", "Pd", "Pd", "Pd", "Pd", "Pd", "Pd", "Pd", "Pd", "Pd", "Pd", "Pd", "Pd", "Pd", "Pd", "Pd", "Pd", "Pd", "Pd", "Pd", "Pd", "Pd", "Pd", "Pd", "Pd", "Pd", "Pd", "Pd", "Pd", "Pd"], "positions_angstrom": [[-4.954, 7.376, 5.5], [-0.607, 7.376, 5.5], [-9.301, 7.376, 5.5], [-0.607, 1.011, 5.5], [-5.917, 10.558, 5.5], [-5.917, 4.194, 5.5], [2.777, 4.194, 5.5], [-1.57, 4.194, 5.5], [-9.043, 5.563, 6.757], [-4.697, 5.563, 6.757], [-9.043, 11.927, 6.757], [-0.35, 5.563, 6.757], [-6.174, 8.745, 6.757], [-1.827, 8.745, 6.757], [-10.521, 8.745, 6.757], [-1.827, 2.38, 6.757], [-8.242, 9.683, 6.714], [-3.895, 9.683, 6.714], [0.452, 3.318, 6.714], [-3.895, 3.318, 6.714], [-6.976, 6.5, 6.714], [-2.629, 6.5, 6.714], [-11.323, 6.5, 6.714], [1.718, 6.5, 6.714], [-5.964, 10.6, 8.074], [-5.964, 4.236, 8.074], [2.73, 4.236, 8.074], [-1.617, 4.236, 8.074], [-4.906, 7.418, 8.074], [-0.559, 7.418, 8.074], [-9.253, 7.418, 8.074], [-0.559, 1.054, 8.074], [-7.05, 8.503, 8.891], [-2.703, 8.503, 8.891], [-11.397, 8.503, 8.891], [-2.703, 2.139, 8.891], [-8.167, 11.685, 8.892], [-8.167, 5.321, 8.892], [0.527, 5.321, 8.892], [-3.82, 5.321, 8.892], [-8.412, 7.196, 10.19], [-4.065, 7.196, 10.19], [0.281, 0.831, 10.19], [0.281, 7.196, 10.19], [-6.803, 10.378, 10.19], [-6.803, 4.013, 10.19], [1.89, 4.013, 10.19], [-2.456, 4.013, 10.19], [-4.725, 9.407, 10.198], [-4.725, 3.042, 10.198], [-9.072, 9.407, 10.198], [-0.378, 3.042, 10.198], [-10.491, 6.225, 10.198], [-6.144, 6.225, 10.198], [2.55, 6.225, 10.198], [-1.797, 6.225, 10.198], [-8.18, 11.672, 11.468], [-8.18, 5.308, 11.468], [0.514, 5.308, 11.468], [-3.833, 5.308, 11.468], [-7.034, 8.49, 11.468], [-2.687, 8.49, 11.468], [-11.381, 8.49, 11.468], [-2.687, 2.126, 11.468], [-4.855, 7.418, 12.342], [-0.508, 7.419, 12.343], [-9.203, 7.42, 12.339], [-0.509, 1.055, 12.341], [-6.013, 10.6, 12.339], [-6.012, 4.235, 12.343], [2.682, 4.239, 12.34], [-1.666, 4.239, 12.343], [-8.974, 5.527, 13.61], [-4.625, 5.526, 13.613], [-8.972, 11.894, 13.614], [-0.275, 5.53, 13.616], [-6.243, 8.707, 13.61], [-1.898, 8.71, 13.616], [-10.59, 8.714, 13.613], [-1.894, 2.347, 13.613], [-8.319, 9.682, 13.609], [-3.972, 9.679, 13.605], [0.376, 3.32, 13.603], [-3.969, 3.316, 13.609], [-6.898, 6.496, 13.603], [-2.549, 6.498, 13.608], [-11.244, 6.5, 13.606], [1.796, 6.502, 13.61], [-5.989, 10.58, 14.912], [-5.985, 4.217, 14.923], [2.699, 4.228, 14.914], [-1.632, 4.219, 14.92], [-4.885, 7.396, 14.918], [-0.534, 7.404, 14.921], [-9.228, 7.403, 14.91], [-0.531, 1.043, 14.918], [-7.074, 8.478, 15.729], [-2.738, 8.486, 15.732], [-11.426, 8.498, 15.73], [-2.726, 2.128, 15.738], [-8.141, 11.67, 15.729], [-8.138, 5.302, 15.727], [0.554, 5.312, 15.746], [-3.784, 5.306, 15.729], [-8.395, 7.168, 17.038], [-4.041, 7.159, 17.051], [0.325, 0.8, 17.052], [0.31, 7.177, 17.054], [-6.836, 10.341, 17.037], [-6.844, 3.979, 17.057], [1.869, 3.992, 17.058], [-2.476, 3.99, 17.045], [-4.786, 9.384, 17.095], [-4.779, 3.025, 17.098], [-9.118, 9.407, 17.066], [-0.406, 3.045, 17.12], [-10.45, 6.215, 17.066], [-6.107, 6.212, 17.11], [2.615, 6.219, 17.092], [-1.744, 6.209, 17.105], [-8.119, 11.667, 18.271], [-8.19, 5.319, 18.255], [0.58, 5.349, 18.291], [-3.814, 5.292, 18.259], [-7.106, 8.501, 18.274], [-2.735, 8.489, 18.263], [-11.374, 8.478, 18.258], [-2.706, 2.147, 18.271], [-2.682, 10.08, 20.695], [0.824, 13.66, 20.696], [0.004, 10.869, 20.654], [-4.603, 12.058, 20.657], [-5.409, 9.296, 20.683], [-1.872, 12.872, 20.681], [-7.341, 11.269, 20.666], [-3.807, 14.842, 20.671], [-9.232, 13.268, 20.683], [-5.705, 16.839, 20.686], [-6.515, 14.056, 20.655], [-11.115, 15.262, 20.649], [-11.936, 12.463, 20.669], [-8.421, 16.041, 20.686], [-13.849, 14.437, 20.679], [-10.318, 18.033, 20.683], [-1.631, 11.242, 22.867], [-2.452, 8.454, 22.879], [1.072, 12.03, 22.868], [-3.545, 13.222, 22.865], [-4.353, 10.446, 22.871], [-0.826, 14.029, 22.872], [-6.25, 12.432, 22.844], [-7.077, 9.657, 22.862], [-8.156, 14.417, 22.869], [-8.978, 11.64, 22.874], [-5.442, 15.206, 22.861], [-10.076, 16.391, 22.86], [-10.891, 13.621, 22.859], [-7.35, 17.203, 22.872], [-12.778, 15.62, 22.854], [-13.596, 12.825, 22.87], [-0.554, 12.41, 25.023], [-1.369, 9.625, 25.023], [-2.184, 6.841, 25.023], [-2.456, 14.398, 25.023], [-3.271, 11.614, 25.023], [-4.086, 8.83, 25.023], [-5.172, 13.603, 25.023], [-5.988, 10.818, 25.023], [-7.074, 15.592, 25.023], [-7.889, 12.807, 25.023], [-8.704, 10.023, 25.023], [-8.976, 17.581, 25.023], [-9.791, 14.796, 25.023], [-10.606, 12.012, 25.023], [-11.693, 16.785, 25.023], [-12.508, 14.001, 25.023], [-2.908, 10.023, 27.27], [0.623, 13.603, 27.27], [-0.192, 10.818, 27.27], [-4.81, 12.012, 27.27], [-5.625, 9.227, 27.27], [-2.094, 12.807, 27.27], [-7.527, 11.216, 27.27], [-3.995, 14.796, 27.27], [-9.429, 13.205, 27.27], [-5.897, 16.785, 27.27], [-6.712, 14.001, 27.27], [-11.33, 15.194, 27.27], [-12.146, 12.41, 27.27], [-8.614, 15.99, 27.27], [-14.047, 14.398, 27.27], [-10.516, 17.978, 27.27]]}, "run_times": ["search of a film's placings with PET-MAD (192 atoms): 107 s on 16 vCPUs (AMD EPYC).", "r²SCAN+rVV10 relaxation of a slab, 5 runs (64 to 192 atoms): 67 to 857 s each on 16 vCPUs (AMD EPYC, Intel Xeon).", "r²SCAN+rVV10 levels of a slab (192 atoms): 239 s on 16 vCPUs (Intel Xeon)."]}